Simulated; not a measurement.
{"material": "amorphous Ge₁₃Sb₉Te₇₁Se₇", "nominal_atomic_percent": {"Ge": 13.0, "Sb": 9.0, "Se": 7.0, "Te": 71.0}, "how_its_cells_were_made": "A learned potential (a NEP) cooled 6 melts of about 100 atoms (starting temperature 1200 K) at 0.7 K/ps, under 0.3 GPa, and another, PET-MAD, annealed them. VASP, in r²SCAN+rVV10 without spin, then relaxed each glass's atoms and volume at 0 K. The melts were cooled under a load, which was chosen to bring six trial glasses near their measured densities. So fast a quench leaves more disorder than a real glass has, and the composition may really crystallise or unmix.", "cell": "Number 1 of 6. One cell's values scatter about the glass's.", "atoms_in_the_cell": {"Ge": 13, "Sb": 8, "Se": 7, "Te": 69}, "structure": {"method": "A learned potential's quench, last relaxed in r²SCAN+rVV10 by our DFT code.", "cubic_cell_side_angstrom": 15.03, "positions_angstrom": {"Ge": [[13.52, 2.96, 13.21], [12.22, 3.49, 1.71], [12.26, 11.11, 13.37], [7.39, 2.99, 5.6], [10.19, 1.74, 4.31], [13.75, 6.46, 14.65], [3.01, 6.0, 13.97], [1.13, 4.06, 6.05], [3.89, 9.79, 12.92], [10.19, 4.59, 14.51], [4.09, 2.99, 4.01], [9.71, 12.58, 4.98], [13.34, 12.59, 0.93]], "Sb": [[1.56, 0.37, 6.94], [14.09, 0.03, 11.24], [4.34, 13.58, 9.48], [12.75, 14.57, 5.9], [3.95, 8.15, 2.09], [5.84, 3.62, 0.28], [12.41, 6.09, 5.31], [6.07, 14.93, 3.03]], "Se": [[14.49, 11.41, 14.21], [7.52, 12.84, 5.86], [11.15, 12.5, 14.99], [1.73, 2.82, 4.08], [4.74, 7.64, 13.68], [14.74, 7.64, 1.63], [11.47, 12.38, 6.55]], "Te": [[8.25, 3.12, 3.11], [9.66, 0.23, 11.31], [14.63, 2.41, 7.35], [4.14, 12.96, 3.25], [2.59, 5.72, 1.51], [1.87, 13.45, 13.23], [5.37, 5.33, 3.66], [13.58, 8.55, 9.92], [11.12, 5.86, 1.59], [7.93, 5.66, 13.83], [12.63, 2.76, 4.14], [9.74, 10.51, 3.32], [4.02, 3.72, 13.18], [14.57, 3.89, 0.45], [5.18, 1.55, 6.0], [8.09, 9.51, 8.05], [10.46, 14.39, 3.23], [6.59, 5.5, 6.33], [1.12, 9.96, 4.49], [1.85, 9.72, 0.98], [10.2, 2.15, 0.51], [14.86, 9.6, 7.0], [14.59, 13.64, 7.87], [13.98, 5.82, 9.55], [14.9, 13.97, 4.07], [6.33, 12.7, 12.82], [12.25, 8.86, 5.87], [0.31, 2.6, 11.44], [4.19, 1.61, 1.71], [1.54, 9.43, 11.74], [14.33, 14.94, 1.51], [7.78, 9.72, 14.74], [12.22, 12.12, 10.97], [12.64, 0.56, 13.62], [3.85, 11.61, 0.08], [5.59, 10.67, 11.07], [7.28, 14.26, 0.47], [6.59, 0.16, 8.51], [8.22, 12.24, 8.33], [8.81, 6.82, 5.24], [6.41, 6.53, 10.7], [2.65, 0.83, 9.51], [0.78, 6.43, 12.75], [10.92, 8.92, 8.75], [4.83, 8.0, 8.97], [9.48, 1.97, 6.82], [3.29, 4.34, 7.57], [9.48, 9.11, 11.27], [9.48, 12.26, 11.39], [8.46, 5.74, 9.03], [1.75, 11.99, 10.55], [12.51, 8.98, 1.74], [7.81, 7.38, 1.19], [13.32, 11.25, 3.17], [2.52, 10.44, 8.13], [5.92, 2.45, 9.97], [4.3, 14.69, 12.61], [11.95, 4.99, 7.88], [3.68, 12.63, 6.83], [11.29, 8.68, 13.34], [11.68, 4.66, 12.37], [7.43, 1.63, 13.99], [8.59, 3.15, 10.22], [0.18, 6.25, 5.13], [6.27, 11.16, 1.66], [3.25, 8.17, 4.84], [11.73, 0.5, 9.58], [2.48, 6.49, 9.09], [7.47, 9.05, 3.88]]}}, "density": {"method": "The volume that VASP's r²SCAN+rVV10 gave after the learned potential's quench.", "known_error": "It was about 4% under the measured density in 32 chalcogenide glasses and films.", "g_per_cm3": 5.51}, "thermal_conductivity": {"method": "Calculated by the harmonic theory of Allen and Feldman, in r²SCAN+rVV10 without spin, by our plane-wave PAW DFT code. That relaxed the cell's atoms again at its volume, to 0.003 eV/Å, and found its force constants by perturbation theory, at 300 eV and Γ. They were interpolated to 4×4×4 wavevectors, with the long-ranged forces of the Born charges. A mode's diffusivity sums its couplings to the others by the heat flux, and we gave that sum's delta function a Gaussian's standard deviation of 0.28 meV, which is four spacings of the lower half of the modes. The modes have Bose–Einstein statistics, and the structure is frozen at every temperature. Anharmonicity, the long free paths of sound waves, any electrons' heat and a film's interfaces are left out.", "known_error": "It usually reads low, and it failed its check on changes. For about 35 chalcogenide glasses and films at room temperature, it gave a median of about 0.75 of the measured value, and 0.6 to 1.15 for eight in ten. Most bulk selenides read about 0.7, as did Ge₂Sb₂Te₅, the best-measured film, while one laboratory's films and two Te-rich glasses mostly read high. It followed the changes among bulk Ge–Ga–Se glasses, but among like tellurides it did worse than assuming none. Other temperatures are unchecked, and many such glasses soften or crystallise below 600 K.", "cautions": ["Some of these results are doubtful; see the notes after them."], "at_300_k_w_per_m_k": 0.132, "along_x_y_and_z_at_300_k_w_per_m_k": [0.119, 0.152, 0.124], "by_temperature_w_per_m_k": {"100 K": 0.125, "150 K": 0.129, "200 K": 0.131, "250 K": 0.131, "300 K": 0.132, "400 K": 0.132, "500 K": 0.132, "600 K": 0.132}, "notes_on_the_results": {"cautions": ["In this cell, some interpolated modes away from Γ are imaginary, and are left out.", "In this cell, halving or doubling the Gaussian changes the value at 300 K by 14%.", "In this cell, halving or doubling the Gaussian changes the value at 100 K by 15%."]}}, "dielectric_response": {"method": "Perturbation theory in r²SCAN+rVV10 by our DFT code, on one shifted k-point, with the ions' part from the harmonic modes at Γ. One soft mode can dominate that part in a cell.", "known_error": "These weren't checked against measurements, and defect levels in a quenched cell's gap can inflate them. In 99 chalcogenide cells the electronic constant was a median 6% above that of a method in VASP, and the static one 9%. In this cell, the program warned that the k-points may be too few for this response.", "electronic_dielectric_constant": 17.2, "static_dielectric_constant": 35.4, "mean_born_charges_e": {"Ge": 2.21, "Sb": 2.81, "Se": -1.84, "Te": -0.55}}, "run_times": ["r²SCAN+rVV10 relaxation, perturbation theory with a field and Allen–Feldman sums in our DFT code (97 atoms): 3,039 s on 16 vCPUs (AMD EPYC)."]}